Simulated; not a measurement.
{"formula": "CaPd2Bi2", "space_group": "P2_1/m", "property": "electric field gradients and quadrupole couplings", "method": {"name": "r²SCAN", "program": "our DFT code", "known_error": "In our tests on 74 crystals, 83 quadrupole couplings of various elements lay typically 10% from the measured ones, and within 25% four times in five, though small ones can be far off."}, "notes": ["The gradients are for atoms at rest. Vzz is the tensor's principal value of largest size. A coupling is the size of eQVzz/h, for the isotope's tabulated quadrupole moment Q (Stone, IAEA, INDC(NDS)-0833, 2021, and for Bi arXiv:2503.19488). A site's number counts its element's sites in the structure's order. The gradients are calculated with harder PAW data than usual, which can change the gradients at elements other than Bi by about a tenth.", "Spin–orbit coupling is left out, which can move the gradients at and beside Bi. In our tests it moved some heavy elements' by next to nothing, and Bi's in Bi₂Se₃ by over half."], "caution": "Some of these results are doubtful; see the notes after them.", "values": {"sites": {"Ca": {"Vzz_1e21_V_per_m2": 3.39, "asymmetry": 0.43, "isotope": "43Ca", "quadrupole_coupling_size_MHz": 3.35, "highest_NQR_line_MHz": 0.704}, "Pd1": {"Vzz_1e21_V_per_m2": 2.18, "asymmetry": 0.82, "isotope": "105Pd", "quadrupole_coupling_size_MHz": 34.7, "highest_NQR_line_MHz": 9.46}, "Pd2": {"Vzz_1e21_V_per_m2": 5.2, "asymmetry": 0.87, "isotope": "105Pd", "quadrupole_coupling_size_MHz": 83.0, "highest_NQR_line_MHz": 22.4}, "Bi1": {"Vzz_1e21_V_per_m2": 37.4, "asymmetry": 0.46, "Vzz_axis": "at 57° to its shortest bond (to Pd)", "isotope": "209Bi", "quadrupole_coupling_size_MHz": 381, "highest_NQR_line_MHz": 62.4}, "Bi2": {"Vzz_1e21_V_per_m2": -33.2, "asymmetry": 0.2, "Vzz_axis": "at 63° to its shortest bond (to Pd)", "isotope": "209Bi", "quadrupole_coupling_size_MHz": 339, "highest_NQR_line_MHz": 56.3}}}, "structure": {"cell": {"a": 5.141, "b": 4.648, "c": 10.676, "beta": 103.3}, "sites": [["Ca", "2e", 0.3231, 0.25, 0.2201], ["Pd", "2e", 0.3183, 0.25, 0.6305], ["Pd", "2e", 0.8291, 0.25, 0.9988], ["Bi", "2e", 0.2665, 0.25, 0.8789], ["Bi", "2e", 0.763, 0.25, 0.5227]], "relaxed_in": "r²SCAN", "starting_structure": "a guess, made by putting other elements into another crystal's structure, and relaxing or resizing it with learned potentials"}, "ground_state": {"method": "r²SCAN", "program": "our DFT code", "energy_above_hull_meV_per_atom": 60, "magnetic_order": "none"}, "notes_on_the_results": {"notes": ["By Löwdin's projections, Bi1's p orbital along the axis of Vzz holds 1.07 electrons, and the two across it 1.23 each on average; Bi2's p orbital along the axis of Vzz holds 1.26 electrons, and the two across it 1.05 each on average. These counts move charge from anions to cations, so they compare only between sites with like neighbours, and to about 0.03 electron. In our tests such counts followed large changes of a gradient, but not always those of about 10%.", "The gradient at Pd1 and Pd2 is what is left of large parts that cancel. In our repeats of gradients over 0.3 × 10²¹ V/m² that passed our other checks, our DFT code's and VASP's sizes differed by over a quarter at 3 of 36 sites of Pd and 12 of 55 of Pt.", "At Ca, Pd1 and Pd2, a coarser mesh of k-points may change the gradient by up to a quarter, or by 0.04 × 10²¹ V/m² where it is small.", "Where the asymmetry is near 1, Vzz's sign and axis say little.", "The remaining notes are on the crystal's structure and ground state.", "The crystal's relaxation moved far from the starting structure."]}, "run_times": {"this_property": ["Our DFT code, r²SCAN single point with electric field gradients, 2 runs (10 atoms, 800 eV cutoff): 73 s (770 k-points) and 2.1 min (1,680 k-points) on 16 vCPUs.", "Our DFT code, r²SCAN single point (10 atoms, 396 k-points): 21 s on 16 vCPUs (AMD EPYC).", "Together these used 58 vCPU-minutes."]}}